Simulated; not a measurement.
{"material": "A free film of rutile (P4₂/mnm) SnO2 with (110) faces, 6 layers of cations thick, in a 2×1 cell, at its crystal's own lattice, bare, doped with 1 × (1 Zn for Sn and 1 O vacancy) in the cell", "series": ["A free film of rutile (P4₂/mnm) SnO2 with (110) faces, 6 layers of cations thick, in a 2×1 cell, at its crystal's own lattice, bare, doped with 1 × (a dopant's neutral group) in the cell. What changes is the dopant.", "A free film of a compound in the phase rutile (P4₂/mnm) with (110) faces, 6 layers of cations thick, in a 2×1 cell, at its crystal's own lattice, bare, doped with 1 × (1 Zn for the host's cation and 1 O vacancy) in the cell. What changes is the compound."], "method": "Plane-wave PAW DFT in VASP 6.6.1, with static nuclei and a 600 eV cutoff, on a neutral periodic film of Sn23ZnO47 with 14 Å of vacuum and a dipole correction. It was cut from the crystal's r²SCAN+rVV10 structure (indexed on a cell of 4.748, 4.748 and 3.201 Å at 90.0°, 90.0° and 90.0°), with a face of 6.401 × 6.715 Å at 90.0°. Energies are on a 2×2 k-mesh that is shifted off Γ. Levels are on a 3×4 one with Γ, which can miss a band's edge, and so are HSE06's energies, as differences from r²SCAN+rVV10's. One-shot HSE06 is HSE06's energy and levels on r²SCAN+rVV10's orbitals, without self-consistency. There is no vibrational energy, substrate or electrode. The cell has 24 cation sites, 4 in each layer, so the dopants aren't dilute. At each depth the learned potential PET-MAD, with an electrostatic term of ours, searched their sites and surroundings, from the undoped film's r²SCAN+rVV10 structure. The dopants stay in the named layers of cations, or for an anion beside them, and anything that only balances their charge may lie about a layer further. The middle is only 2 layers under a face's, so it isn't the bulk. It is both central layers, which dopants may share, so the sign of the vacuum's step there can depend on which the search took. r²SCAN+rVV10 relaxed the lowest few, with every atom free and steps from PET-MAD, and the other functionals' values are single points on the lowest that keeps the phase, or failing that the lowest. For the solution energy the undoped film takes up 1 cation of wurtzite ZnO and gives off 1 cation of rutile SnO2. By our own mark, a doped film keeps its phase if the bonds of the half of its cations that lie furthest from the dopants are, as vectors, within 0.16 Å of the undoped film's on average.", "known_errors": ["r²SCAN+rVV10's segregation energies, against 4 estimated from annealed surfaces (Y in ZrO2 and Al2O3, Ca in MgO and Mg in Al2O3): 143% off on average (our mark is 50%), and 3 are too large in size; 4 of 4 have the right sign. This missed our marks. Their trends across dopants, and the solution energies, are unchecked.", "The crystals' ionisation energies in HSE06, one-shot or self-consistent, against 9 from photoemission on oxides and GaN: 7% off on average (our mark is 10%), and 3 are too large in size; the changes between them are 71% off (mark 50%), and 24 of 27 go the right way. This missed our marks.", "A search with twice the effort, from another seed, found a lower form, by over 0.05 eV a cell, in 3 of 35 of the dopants' depths that keep their phase. The largest gain was 1.05 eV a cell, or 70% of their mean solution energy.", "In PBEsol, Quantum ESPRESSO's energies for each area differ from VASP's by 1.1% on average, in 82 of our bare films.", "On average over the 16 of our bare SnO2 films that had both, one-shot HSE06 differs from self-consistent HSE06 by 1.1% in the energy for each area, +0.05 eV (+0.6%) in the ionisation energy and +0.01 eV (+0.5%) in the gap.", "A dopant's own empty level may be further off. One-shot gaps are wider than self-consistent ones by 10% in TiO2, 32% in CeO2, and within 5% of them in our other compounds that had both.", "A doped film often has several nearly tied forms, and which is lowest can change the vacuum's step by 1 eV, or as much as its whole size."], "thickness_at_the_crystal's_density_nm": 2.01, "segregation_energy_eV_per_Zn": {"about": "The film's energy with the dopants there, over that with them in its middle.", "in the top layer": {"r²SCAN+rVV10": -1.97, "r²SCAN": -1.888, "PBEsol": -1.633, "LDA": -1.668, "one-shot HSE06": -1.878, "methods_agree_on_the_sign": "yes"}, "in the second layer": {"r²SCAN+rVV10": -0.115, "r²SCAN": -0.095, "PBEsol": -0.055, "LDA": -0.082, "one-shot HSE06": -0.091, "methods_agree_on_the_sign": "yes"}}, "about_the_edges": "Against the vacuum beside each face. The film's own edges are its last filled and first empty levels, wherever in the film they lie.", "the_undoped_film's_own_edges_eV": {"r²SCAN+rVV10": {"top": {"ionisation_energy": 7.78, "electron_affinity": 6.42}, "bottom": {"ionisation_energy": 7.77, "electron_affinity": 6.42}, "gap": 1.35}, "one-shot HSE06": {"top": {"ionisation_energy": 8.64, "electron_affinity": 6.25}, "bottom": {"ionisation_energy": 8.64, "electron_affinity": 6.25}, "gap": 2.39}}, "about_the_sites": "Coordinations are Hoppe's effective ones, with their weighted bond lengths, and charges are Bader's. A vacancy's place is the undoped film's O site that is left over when the others are paired with the doped film's anions. Those often move so that two or more sites share the vacancy, and another of them, a few Å away, could then as well have been given.", "with_the_dopants": {"in the top layer": {"search": "PET-MAD relaxed 572 starts, of which 0 left the phase, and r²SCAN+rVV10 relaxed 2. The others ended +0.30 eV from this one.", "r²SCAN+rVV10_change_in_the_bonds_far_from_them_A": 0.01, "that_change_in_each_layer_from_the_top_A": [0.38, 0.08, 0.03, 0.02, 0.01, 0.01], "solution_energy_eV_per_Zn": {"r²SCAN+rVV10": 0.415, "r²SCAN": 0.395, "PBEsol": 0.463, "LDA": 0.575, "one-shot HSE06": 0.358, "methods_agree_on_the_sign": "yes"}, "change_from_the_undoped_film_in_the_top's_vacuum_over_the_bottom's_eV": {"r²SCAN+rVV10": -0.69, "r²SCAN": -0.7, "PBEsol": -0.59, "LDA": -0.59}, "the_film's_own_edges_eV": {"r²SCAN+rVV10": {"top": {"ionisation_energy": 7.0, "electron_affinity": 5.8}, "bottom": {"ionisation_energy": 7.69, "electron_affinity": 6.49}, "gap": 1.2}, "one-shot HSE06": {"top": {"ionisation_energy": 7.86, "electron_affinity": 5.61}, "bottom": {"ionisation_energy": 8.54, "electron_affinity": 6.3}, "gap": 2.25}}, "r²SCAN+rVV10_sites": [{"what": "Zn", "depth_under_the_top_layer_A": 0.03, "coordination": 4.8, "bond_A": 2.119, "bader_charge_e": 1.38}, {"what": "O vacancy", "depth_under_the_top_layer_A": -1.39, "distances_to_those_before_A": [4.84]}]}, "in the second layer": {"search": "PET-MAD relaxed 572 starts, of which 0 left the phase, and r²SCAN+rVV10 relaxed 3. The others ended +0.35 and +0.35 eV from this one.", "r²SCAN+rVV10_change_in_the_bonds_far_from_them_A": 0.01, "that_change_in_each_layer_from_the_top_A": [0.13, 0.46, 0.05, 0.02, 0.01, 0.01], "solution_energy_eV_per_Zn": {"r²SCAN+rVV10": 2.27, "r²SCAN": 2.188, "PBEsol": 2.04, "LDA": 2.161, "one-shot HSE06": 2.145, "methods_agree_on_the_sign": "yes"}, "change_from_the_undoped_film_in_the_top's_vacuum_over_the_bottom's_eV": {"r²SCAN+rVV10": -0.07, "r²SCAN": -0.07, "PBEsol": -0.04, "LDA": -0.05}, "the_film's_own_edges_eV": {"r²SCAN+rVV10": {"top": {"ionisation_energy": 7.69, "electron_affinity": 6.54}, "bottom": {"ionisation_energy": 7.76, "electron_affinity": 6.6}, "gap": 1.16}, "one-shot HSE06": {"top": {"ionisation_energy": 8.56, "electron_affinity": 6.36}, "bottom": {"ionisation_energy": 8.62, "electron_affinity": 6.43}, "gap": 2.2}}, "r²SCAN+rVV10_sites": [{"what": "Zn", "depth_under_the_top_layer_A": 3.5, "coordination": 5.0, "bond_A": 2.035, "bader_charge_e": 1.36}, {"what": "O vacancy", "depth_under_the_top_layer_A": 3.32, "distances_to_those_before_A": [2.21]}]}, "in the middle": {"search": "PET-MAD relaxed 572 starts, of which 0 left the phase, and r²SCAN+rVV10 relaxed 1.", "r²SCAN+rVV10_change_in_the_bonds_far_from_them_A": 0.04, "that_change_in_each_layer_from_the_top_A": [0.02, 0.03, 0.07, 0.49, 0.08, 0.06], "solution_energy_eV_per_Zn": {"r²SCAN+rVV10": 2.385, "r²SCAN": 2.283, "PBEsol": 2.095, "LDA": 2.242, "one-shot HSE06": 2.236, "methods_agree_on_the_sign": "yes"}, "change_from_the_undoped_film_in_the_top's_vacuum_over_the_bottom's_eV": {"r²SCAN+rVV10": 0.0, "r²SCAN": 0.0, "PBEsol": 0.0, "LDA": 0.0}, "the_film's_own_edges_eV": {"r²SCAN+rVV10": {"top": {"ionisation_energy": 7.76, "electron_affinity": 6.58}, "bottom": {"ionisation_energy": 7.76, "electron_affinity": 6.58}, "gap": 1.18}, "one-shot HSE06": {"top": {"ionisation_energy": 8.63, "electron_affinity": 6.4}, "bottom": {"ionisation_energy": 8.62, "electron_affinity": 6.39}, "gap": 2.23}}, "r²SCAN+rVV10_sites": [{"what": "Zn", "depth_under_the_top_layer_A": 9.98, "coordination": 5.0, "bond_A": 2.013, "bader_charge_e": 1.37}, {"what": "O vacancy", "depth_under_the_top_layer_A": 10.06, "distances_to_those_before_A": [2.22]}]}}, "r²SCAN+rVV10_structure_with_the_dopants_in_the_top_layer": {"cell_A": [[6.401, 0.0, 0.0], [0.0, 6.715, 0.0], [0.0, 0.0, 33.5]], "fractional_positions": {"O": "0.4997 0.0029 0.7907; 0.7630 0.3053 0.7589; 0.2365 0.3054 0.7589; 0.2366 0.6995 0.7589; 0.7628 0.6994 0.7589; 0.9997 0.0023 0.7170; 0.4997 0.0023 0.7107; 0.4997 0.5015 0.6901; 0.9997 0.5017 0.6896; 0.7516 0.8084 0.6520; 0.2478 0.8084 0.6520; 0.2477 0.1946 0.6519; 0.7517 0.1946 0.6519; 0.9997 0.5016 0.6123; 0.4997 0.5016 0.6115; 0.9996 0.0010 0.5906; 0.4996 0.0011 0.5900; 0.2495 0.3065 0.5508; 0.7497 0.3065 0.5508; 0.2496 0.6955 0.5508; 0.7497 0.6955 0.5508; 0.4996 0.0010 0.5128; 0.9996 0.0010 0.5127; 0.9996 0.5006 0.4891; 0.4996 0.5006 0.4889; 0.7495 0.8067 0.4511; 0.2495 0.8067 0.4511; 0.2495 0.1944 0.4510; 0.7496 0.1944 0.4510; 0.4995 0.5004 0.4106; 0.9995 0.5004 0.4106; 0.4995 0.0003 0.3908; 0.9995 0.0002 0.3907; 0.2494 0.6963 0.3504; 0.7495 0.6963 0.3504; 0.7495 0.3039 0.3503; 0.2494 0.3039 0.3503; 0.9995 0.9996 0.3132; 0.4995 0.9996 0.3132; 0.4994 0.5003 0.2876; 0.9994 0.5003 0.2876; 0.7494 0.1851 0.2462; 0.2494 0.1851 0.2462; 0.2494 0.8138 0.2459; 0.7494 0.8138 0.2459; 0.9994 0.4984 0.2093; 0.4994 0.4983 0.2093", "Sn": "0.7329 0.0024 0.7517; 0.2666 0.0024 0.7516; 0.9997 0.5024 0.7496; 0.9997 0.0015 0.6525; 0.2527 0.5015 0.6513; 0.7467 0.5014 0.6513; 0.4997 0.0015 0.6504; 0.7507 0.0010 0.5515; 0.2486 0.0010 0.5515; 0.9996 0.5010 0.5508; 0.4996 0.5010 0.5502; 0.4995 0.0006 0.4520; 0.9995 0.0005 0.4518; 0.2493 0.5005 0.4496; 0.7498 0.5005 0.4496; 0.7494 0.0001 0.3529; 0.2495 0.0001 0.3529; 0.4995 0.5001 0.3483; 0.9995 0.5001 0.3482; 0.9994 0.9994 0.2539; 0.4994 0.9994 0.2539; 0.7494 0.4994 0.2442; 0.2494 0.4994 0.2442", "Zn": "0.4998 0.5019 0.7498"}}, "run_times": ["a crystal's r²SCAN+rVV10 relaxation in VASP, with steps from PET-MAD (6 atoms): 398 s on 16 vCPUs (AMD EPYC).", "a search of the faces with the learned potential PET-MAD, 4 runs (36 to 72 atoms): 105 to 244 s each on 16 vCPUs (Intel Xeon).", "a film's r²SCAN+rVV10 relaxation in VASP, with steps from PET-MAD (36 atoms): 1,744 s on 16 vCPUs (AMD EPYC).", "a film's r²SCAN+rVV10 relaxation in VASP, with steps from PET-MAD, 9 runs (71 to 72 atoms): 1,631 to 4,508 s each on 32 vCPUs (AMD EPYC, Intel Xeon).", "a search of the dopants' sites with the learned potential PET-MAD, 12 runs (71 atoms): 150 to 316 s each on 32 vCPUs (AMD EPYC, Intel Xeon).", "a film's single points in VASP, in r²SCAN+rVV10, r²SCAN, PBEsol and the LDA, with Bader's charges by critic2, 4 runs (71 to 72 atoms): 3,023 to 4,530 s each on 32 vCPUs (AMD EPYC, Intel Xeon).", "a film's one-shot HSE06 single point in VASP, after one in r²SCAN+rVV10, 4 runs (71 to 72 atoms): 3,976 to 7,912 s each on 32 vCPUs (AMD EPYC, Intel Xeon).", "a crystal's single points in VASP, in r²SCAN+rVV10, r²SCAN, PBEsol and the LDA, with Bader's charges by critic2, 2 runs (4 to 12 atoms): 258 to 449 s each on 8 vCPUs (AMD EPYC).", "a crystal's one-shot HSE06 single point in VASP, after one in r²SCAN+rVV10, 2 runs (6 to 12 atoms): 343 to 900 s each on 16 vCPUs (AMD EPYC, Intel Xeon).", "a crystal's r²SCAN+rVV10 relaxation in VASP, with steps from PET-MAD (4 atoms): 283 s on 8 vCPUs (AMD EPYC).", "a crystal's one-shot HSE06 single point in VASP, after one in r²SCAN+rVV10 (4 atoms): 370 s on 8 vCPUs (AMD EPYC).", "a crystal's single points in VASP, in r²SCAN+rVV10, r²SCAN, PBEsol and the LDA, with Bader's charges by critic2 (6 atoms): 265 s on 16 vCPUs (Intel Xeon)."]}